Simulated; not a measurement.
{"formula": "RhIrBr6", "space_group": "C2", "property": "relaxed structure and formation energy", "method": {"name": "r²SCAN+rVV10", "program": "dft", "known_error": "On layered crystals in our tests, it missed measured formation enthalpies by 0.08 eV per atom and volumes by 1.9% on average. Its competing phases and elements may have used any of our builds. Put on one zero, their energies agreed within 0.13 meV per atom in nine of ten, but about one magnetic run in fifty ended in another state."}, "notes": ["A learned potential took the relaxation's first steps, and DFT finished it. No distortion of lower symmetry was looked for, except any that an order of spins or orbitals brings, so the crystal may be unstable against one.", "The values with spin–orbit coupling rest on a further run, with no atom moved. All the others leave it out.", "The hull is built from a list of measured and predicted phases of these elements, in the same method. Most of those were relaxed by a learned potential and then loosely by DFT, which in a few left the potential's cell as it was.", "In our tests the cohesive energies of 22 transition metals missed by 0.4 eV per atom on average, and a compound carries its elements' errors in proportion.", "A label such as Br1 counts that element's sites, in the structure's order.", "Through its 6 Br, Rh shares edges with 3 Ir. Through its 6 Br, Ir shares edges with 3 Rh.", "The formation energy is relative to fcc Rh, fcc Ir and solid Br₂.", "Our list of phases has no other structure of this formula, so none was compared.", "In our tests on compounds of Rh, Ir, Pd, Pt or Au with oxygen or a halogen, the gap in r²SCAN+rVV10 was typically 30 to 50% narrower than HSE06's, which may itself be too wide."], "structure": {"cell": {"a": 6.321, "b": 10.953, "c": 6.327, "beta": 108.29}, "sites": [["Rh", "2a", 0, 0, 0], ["Ir", "2a", 0, 0.3332, 0], ["Br", "4c", 0.2235, 0.1667, 0.2342], ["Br", "4c", 0.2471, 0.492, 0.2321], ["Br", "4c", 0.2473, 0.8412, 0.2321]], "relaxed_in": "r²SCAN+rVV10", "before_relaxation": {"source": "a calculated one from the Open Quantum Materials Database", "space_group": "C2", "cell": {"a": 6.422, "b": 11.112, "c": 6.677, "beta": 108.23}, "sites": [["Rh", "2a", 0, 0, 0], ["Ir", "2a", 0, 0.3335, 0], ["Br", "4c", 0.2208, 0.167, 0.2204], ["Br", "4c", 0.247, 0.4908, 0.2202], ["Br", "4c", 0.2479, 0.8424, 0.2202]]}}, "values": {"formation_energy_eV_per_atom": -0.475, "energy_above_hull_meV_per_atom": 0, "cohesive_energy_eV_per_atom": 3.26, "band_gap_eV": 1.33, "gap_is_direct": false, "least_direct_gap_eV": 1.46, "density_g_per_cm3": 6.18, "volume_Å3_per_atom": 26.0, "magnetic_order": "none", "formation_energy_with_spin_orbit_eV_per_atom": -0.473, "band_gap_with_spin_orbit_eV": 1.25, "least_direct_gap_with_spin_orbit_eV": 1.33, "dimensions_of_bonding": 2, "is_polar": true, "nearest_neighbours_Å": {"Ir–Br": 2.49, "Rh–Br": 2.49}, "neighbours": {"Rh": "6 Br at 2.49 Å [RhBr₆ octahedron, angles 86 to 92°]", "Ir": "6 Br at 2.49 Å [IrBr₆ octahedron]", "Br1": "1 Ir at 2.49 Å and 1 Rh at 2.49 Å (Ir–Br–Rh 94°)", "Br2": "1 Ir at 2.49 Å and 1 Rh at 2.49 Å (Ir–Br–Rh 94°)", "Br3": "1 Rh at 2.49 Å and 1 Ir at 2.49 Å (Rh–Br–Ir 94°)"}, "shortest_distances_of_other_pairs_Å": {"Rh–Ir": 3.65}, "lowest_mixture_of_other_formulas": [{"formula": "RhBr3", "space_group": "C2/m", "share_of_atoms": 0.5, "formation_energy_eV_per_atom": -0.563, "structure_is_from": "the Materials Project"}, {"formula": "IrBr3", "space_group": "Fddd", "share_of_atoms": 0.5, "formation_energy_eV_per_atom": -0.388, "structure_is_by_analogy": true}], "energy_above_that_mixture_meV_per_atom": 0}, "notes_on_the_results": {"notes": ["The strongest bonds, judged by their lengths, form layers, and the shortest contact between those is Br–Br at 3.76 Å.", "No moments survive from a start with parallel spins.", "The band gap is indirect, from the zone-boundary point k = (0, 1, 0) to a point near k = (0.11, 1, 0.39). The least direct gap lies at the zone-boundary point k = (0.5, 0.5, 0). Here k is in the reciprocal axes of the conventional cell."]}, "run_times": {"relaxation_and_ground_state": ["The learned potential PET-MAD, first guess at the structure, which DFT may not use (8 atoms): 18 s on 4 vCPUs (Intel Xeon).", "r²SCAN+rVV10 single point, 2 runs (8 atoms): 6 s (30 k-points) and 13 s (36 k-points, spin-polarised) on 4 vCPUs (AMD EPYC).", "r²SCAN+rVV10 relaxation (8 atoms, 36 k-points, 7 steps): 14 s on 4 vCPUs (AMD EPYC).", "r²SCAN+rVV10 relaxation (8 atoms, 192 k-points, 4 steps): 12 s on 16 vCPUs (AMD EPYC).", "r²SCAN+rVV10 single point with band energies (8 atoms, 45 k-points, bands at 118 k-points): 9 s on 16 vCPUs (AMD EPYC).", "r²SCAN+rVV10 single point with band energies, 2 runs (8 atoms, 45 k-points): 13 s (bands at 17 k-points) and 14 s (bands at 56 k-points) on 4 vCPUs (AMD EPYC).", "r²SCAN+rVV10+SOC single point with band energies (8 atoms, 30 k-points, bands at 12 k-points): 7 s on 16 vCPUs (AMD EPYC).", "Together these used 13 vCPU-minutes."]}}